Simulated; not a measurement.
{"formula": "Li3NpTi2Se6", "space_group": "C2/m", "property": "band gap", "method": {"name": "HSE06, without phonons or spin–orbit coupling", "program": "dft", "known_error": "We have no test on such magnets, and in our tests on four magnetic dioxides of actinides HSE06 missed the measured gap by 0.3 eV on average."}, "notes": ["The least direct gap is taken within one spin.", "HSE06 can hold up moments and open a false gap in a compound that is really a metal, as many with one d electron or a mixed valence are.", "HSE06 with spin–orbit coupling isn't set up here for magnets.", "Spin–orbit coupling, which is left out, splits a partly filled f shell, and may change this gap markedly.", "Coordinates of k are in the reciprocal axes of the conventional cell.", "The remaining notes are on the crystal's structure and ground state.", "A partly filled 5f shell has several states in r²SCAN, and a calculation can end in one that is up to 0.1 eV per atom above the lowest, with another gap and another ranking of the magnetic orders.", "The ground state's moments on neptunium are the spins alone, without the orbital moments that spin–orbit coupling brings. The real moments on neptunium, and their order, may be quite different, or they may vanish.", "r²SCAN puts the filled 5f levels of neptunium too high and the empty ones too low, which can close a gap, and then makes its magnetic order unreliable.", "r²SCAN can give a metal moments that are too large, or that the real one lacks, and can choose the wrong order."], "caution": "The crystal's structure or ground state is in some doubt; see the notes after the results.", "structure": {"cell": {"a": 6.729, "b": 11.617, "c": 6.802, "beta": 108.89}, "sites": [["Li", "2a", 0, 0, 0], ["Li", "4g", 0, 0.3353, 0], ["Np", "2d", 0, 0.5, 0.5], ["Ti", "4h", 0, 0.1676, 0.5], ["Se", "4i", 0.223, 0, 0.7425], ["Se", "8j", 0.2352, 0.1781, 0.2582]], "relaxed_in": "r²SCAN", "starting_structure": "a calculated one from the Alexandria database"}, "values": {"band_gap_eV": 0.78, "gap_type": "indirect", "valence_top_at": "Γ", "conduction_bottom_at": "zone-boundary point k = (0.5, 0.5, −0.5)", "least_direct_gap_eV": 1.19, "least_direct_gap_at": "zone-boundary point k = (0.5, 0.5, −0.5)", "band_gap_with_spin_orbit_eV": null}, "ground_state": {"method": "r²SCAN", "program": "dft", "energy_above_hull_meV_per_atom": 39, "band_gap_eV": 0.0, "band_gap_with_spin_orbit_eV": 0.0, "magnetic_order": "ferromagnetic", "kind_of_order_is_decided_in_this_method": false}, "notes_on_the_results": {"notes": ["Both edges belong to the majority spin.", "The structure was relaxed as a metal's, since r²SCAN leaves it no gap.", "The remaining notes are on the crystal's structure and ground state.", "The magnetic order is undecided, since an order that lay near or below parallel spins in rougher runs has no final run on this structure.", "The ground state's bands, in r²SCAN, touch or overlap only slightly, and that functional can close a real gap.", "Spin–orbit coupling takes the ground state's density of states at the Fermi level from 0.19 to 0.30 per eV per atom."]}, "run_times": {"this_property": ["HSE06 single point with band energies, 2 runs (12 atoms, 63 k-points, bands at 9 k-points, spin-polarised): 21 to 37 min each on 16 vCPUs (Intel Xeon).", "PBEsol+U single point, 2 runs (12 atoms, 12 k-points, spin-polarised): 21 s to 3.3 min each on 4 vCPUs (Intel Xeon).", "PBEsol+U search for the lowest filling of the orbitals (12 atoms, 12 k-points, spin-polarised, light settings): 9.7 min on 4 vCPUs (Intel Xeon).", "Together these used 16 vCPU-hours."]}}